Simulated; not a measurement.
{"formula": "Mg5Rh6As", "space_group": "Immm", "property": "plasma frequency and Fermi velocity", "method": {"name": "r²SCAN", "program": "The DFT code and BoltzTraP2 26.3.1", "known_error": "In our tests on 28 metals, its plasma frequencies missed the measured ones by 13% in the median and were mostly too high, most of all in the magnets Fe and FeSn, at 1.7 and 2.6 times the measured."}, "notes": ["BoltzTraP2 interpolated the bands from 4063 irreducible k-points. The sums over the Fermi surface are at 300 K, without spin–orbit coupling. The plasma frequency is Drude's, unscreened. All electrons are taken to have one mean free path λ, which isn't calculated. Correlations that make electrons heavier are left out."], "values": {"plasma_frequency_eV": 4.58, "rms_fermi_velocity_1e5_m_per_s": 6.2, "resistivity_times_mean_free_path_1e-16_ohm_m2": 15.1, "lowest_plasma_frequency_eV": 4.1, "highest_plasma_frequency_eV": 4.85, "resistivity_times_mean_free_path_along_best_axis_1e-16_ohm_m2": 13.4, "resistivity_times_mean_free_path_along_worst_axis_1e-16_ohm_m2": 18.2}, "structure": {"cell": {"a": 4.343, "b": 6.159, "c": 12.966}, "sites": [["Mg", "2a", 0, 0, 0], ["Mg", "4i", 0, 0, 0.3236], ["Mg", "4j", 0.5, 0, 0.1647], ["Rh", "4h", 0, 0.2314, 0.5], ["Rh", "8l", 0, 0.2603, 0.1594], ["As", "2d", 0.5, 0, 0.5]], "relaxed_in": "r²SCAN", "starting_structure": "a calculated one from the Alexandria database"}, "ground_state": {"method": "r²SCAN", "program": "dft", "energy_above_hull_meV_per_atom": 0, "magnetic_order": "none"}, "notes_on_the_results": {"notes": ["The plasma frequency is 4.85 eV along b, 4.74 along a and 4.10 along c, with a root mean square of 4.58. On their own k-mesh, these sums have 0.30 states per eV and atom at the Fermi level.", "The resistivity times λ is 13.4 × 10⁻¹⁶ Ω m² along b, 14.5 along a and 18.2 along c, with a harmonic mean of 15.1."]}, "run_times": {"this_property": ["r²SCAN single point with band energies, 13 runs (12 atoms, 243 k-points): from 9 s (bands at 77 k-points) to 25 s (bands at 1,015 k-points) on 16 vCPUs (AMD EPYC), summing to 4.0 min.", "BoltzTraP2, band interpolation and Boltzmann transport, 4 runs (12 atoms, 6 bands): from 7 s (77 irreducible k-points) to 21 s (1,331 irreducible k-points) on 4 vCPUs (AMD EPYC), summing to 48 s.", "BoltzTraP2, band interpolation and Boltzmann transport (12 atoms, 6 bands, 4,063 irreducible k-points): 86 s on 32 vCPUs (AMD EPYC).", "Together these used 1.9 vCPU-hours."]}}